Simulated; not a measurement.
{"formula": "HfZr3S8", "space_group": "R-3m", "property": "electronic permittivity and Born charges", "method": {"name": "HSE06 perturbation theory, with the ions held, on the structure from r²SCAN+rVV10", "program": "dft", "known_error": "In our tests of HSE06 on 19 crystals without moments, the electronic permittivity was typically 2% from the measured one, and at worst 35% too low."}, "notes": ["The indices and the reflectance, at normal incidence, hold well below the gap and above the vibrations, and the polarisability is by Clausius and Mossotti's relation. A single permittivity is a mean over directions, and the single index and the reflectance follow from the mean electronic permittivity. The principal indices are listed lowest first, and the birefringence is their spread.", "Tensors have x along a and y in the plane of a and b, and a Born tensor is that of the atom at its site's listed position, with a row for each direction of the field. An element's sites are numbered in the structure's order.", "The structure's stability wasn't tested in HSE06.", "The values leave out spin–orbit coupling.", "The remaining notes are on the crystal's structure and ground state.", "The gap in r²SCAN+rVV10 is typically 20 to 30% too narrow, by our tests."], "caution": "Some of these results are doubtful; see the notes after them.", "structure": {"cell": {"a": 7.334, "c": 18.008}, "sites": [["Hf", "3a", 0, 0, 0], ["Zr", "9e", 0.5, 0, 0], ["S", "6c", 0, 0, 0.2533], ["S", "18h", 0.1653, 0.8347, 0.0798]], "relaxed_in": "r²SCAN+rVV10", "starting_structure": "a calculated one from the Alexandria database"}, "values": {"electronic_permittivity": 6.97, "refractive_index": 2.64, "principal_refractive_indices": [2.089, 2.877, 2.877], "birefringence": 0.788, "reflectance_below_the_gap": 0.203, "electronic_polarisability_Å3_per_formula_unit": 44.4, "electronic_permittivity_tensor": [[8.28, 0, 0], [0, 8.28, 0], [0, 0, 4.36]], "born_charges_e": [{"site": "Hf", "mean": 4.87, "tensor": [[6.38, 0, 0], [0, 6.38, 0], [0, 0, 1.84]]}, {"site": "Zr", "mean": 5.13, "tensor": [[6.66, 0, 0], [0, 6.73, -0.04], [0, -0.02, 1.99]]}, {"site": "S1", "mean": -2.55, "tensor": [[-3.34, 0, 0], [0, -3.34, 0], [0, 0, -0.98]]}, {"site": "S2", "mean": -2.52, "tensor": [[-3.28, -0.03, 0], [-0.03, -3.32, 0], [0.01, -0.01, -0.98]]}]}, "ground_state": {"method": "r²SCAN+rVV10", "program": "dft", "energy_above_hull_meV_per_atom": 8, "magnetic_order": "none"}, "notes_on_the_results": {"notes": ["Where the gap without exact exchange is narrow or closed, as it is here, HSE06's electronic permittivity can be far off.", "The remaining notes are on the crystal's structure and ground state.", "The crystal's relaxation began in space group C2/m with 12 atoms in the primitive cell, and ended within 0.03 Å of the higher symmetry of space group R-3m."]}, "run_times": {"this_property": ["HSE06 single point (12 atoms, 3×3×3 k-mesh): 15 s on 16 vCPUs (AMD EPYC).", "HSE06 DFPT permittivity and Born charges with their ground state (12 atoms, 3×3×3 k-mesh, further k-points of its own for the field's response): 3.1 min on 32 vCPUs (AMD EPYC).", "Together these used 1.7 vCPU-hours."]}}